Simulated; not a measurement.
{"formula": "Ba2BiInSe5", "space_group": "Cmc2_1", "property": "band gap", "method": {"name": "HSE06, without phonons or spin–orbit coupling, but for the values that name the coupling", "program": "dft", "known_error": "In our tests on 150 semiconductors to which it gave 1 to 4 eV, HSE06 missed the measured gap by 0.3 eV on average, and was up to about 1 eV too narrow in ionic ones."}, "notes": ["HSE06's band edges were sought on its k-mesh, at points where the ground state's bands lie at or near their edges, and where its own levels pointed to a narrower gap. So a place that symmetry doesn't fix is usually taken from those bands, and is only rough.", "The change that spin–orbit coupling makes to the gap is from HSE06 made self-consistent with it.", "In our tests on 16 gaps under 4 eV, HSE06 with the coupling was 0.2 eV narrower than measured on average, and it can be 1 eV narrower in an ionic crystal.", "Coordinates of k are in the reciprocal axes of the conventional cell."], "values": {"band_gap_eV": 1.78, "gap_type": "indirect", "valence_top_at": "near k = (0.26, 1, 0)", "conduction_bottom_at": "Γ", "least_direct_gap_eV": 2.09, "least_direct_gap_at": "Γ", "band_gap_with_spin_orbit_eV": 1.64, "least_direct_gap_with_spin_orbit_eV": 1.91}, "measured": ["Measured: band gap 1.4 eV.", "Measured: optical gap 1.4 eV (powder, 298 K, diffuse reflectance)."], "structure": {"cell": {"a": 4.325, "b": 19.093, "c": 13.23}, "sites": [["Ba", "4a", 0, 0.1134, 0], ["Ba", "4a", 0, 0.129, 0.3735], ["Bi", "4a", 0, 0.2163, 0.6632], ["In", "4a", 0, 0.442, 0.2438], ["Se", "4a", 0, 0.045, 0.6322], ["Se", "4a", 0, 0.2847, 0.0177], ["Se", "4a", 0, 0.3125, 0.32], ["Se", "4a", 0, 0.3585, 0.6843], ["Se", "4a", 0, 0.4957, 0.914]], "relaxed_in": "r²SCAN+rVV10", "starting_structure": "a measured one from the Crystallography Open Database"}, "ground_state": {"method": "r²SCAN+rVV10", "program": "dft", "energy_above_hull_meV_per_atom": 0, "band_gap_eV": 1.41, "band_gap_with_spin_orbit_eV": 1.31, "magnetic_order": "none"}, "run_times": {"this_property": ["HSE06 single point with band energies (18 atoms, 24 k-points, bands at 1 k-point): 67 s on 32 vCPUs (AMD EPYC).", "HSE06 single point with band energies (18 atoms, 10 k-points, bands at 1 k-point): 50 s on 16 vCPUs (AMD EPYC).", "HSE06+SOC single point with band energies (18 atoms, 10 k-points, bands at 1 k-point): 12 min on 16 vCPUs (Intel Xeon).", "Together these used 4.1 vCPU-hours."]}}